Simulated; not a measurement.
{"step": "CH3CH(CH3)OH* → CH3CH(CH2)OH* + H*", "covered_by": "acac*, 3 in the cell, or 1.9 a nm²", "abbreviations": {"acac": "acetylacetonate, C5H7O2"}, "face": "Rh(111)", "about": "Part of a network of reactions for the thermal atomic layer deposition of Rh on itself. The slab was cut from the crystal at rev-vdW-DF2's lattice (a = 3.811 Å), and is 6.6 Å thick, with its lowest 50% of atoms held. In rev-vdW-DF2's tests of this slab with Cl, CO and an adatom, a finer k-mesh than the energies' moved an energy of adsorption by up to 0.01 eV (0.6%), a wider cell (where the site was the same) by 0.04 eV (2.1%), and more held layers by 0.06 eV (3.0%), where the percentages are of those energies' mean size. The clean slab has no moment in rev-vdW-DF2, but r²SCAN+rVV10 has a magnetic state that is 3 meV an atom lower, which isn't used.", "method": "Plane-wave PAW DFT in our DFT code. rev-vdW-DF2 made the structures and vibrations, from starts that learned potentials proposed, and r²SCAN+rVV10, optB88-vdW and RPBE are single points on those structures. optB88-vdW is close kin to rev-vdW-DF2, so their agreement shows little. RPBE has no dispersion, so it binds large fragments too weakly, to the slab and to each other. A star marks what is adsorbed. Energies are electronic, with no zero-point energy unless they say so. PET-MAD ran with D3 dispersion. The slab is Rh100, with its lowest 50 atoms held, in a cell of 1.57 nm² by 25 Å, with a dipole correction. Its k-mesh is 2×2 shifted for structures and 3×3 for energies, which are extrapolated from a Gaussian smearing of 0.2 eV. Each energy had a search for lower electronic states. rev-vdW-DF2's also tested for a magnet, and the other methods have spin only where it found one. In a bond or a structure the slab's atoms are marked (s) and the layer's (l), and z is from the slab's highest atom under the layer alone. Atoms count as bonded within 1.22 times the sum of their covalent radii plus 0.1 Å, and hollows of different stacking aren't told apart. Wavenumbers are with the slab held still, so by the reduced mass the stretch of a bond to one of its atoms is too low, by up to about half where that atom is much the lighter. The layer is held still too, so the stretch of a heavy atom's bond to one of its light atoms can be several times too low. The layer's copies are spectators, and whatever the equation names is added to them. Every structure has that same count, which stay whole on the slab but are arranged anew, and its energy is taken against the layer alone, as its own search arranged it, which needn't be the lowest way. What is added can squeeze the spectators into the rest of a small cell, which can cost more than on a wide face at this coverage. Only a metal atom that is added, bare or in a complex, may bond to spectators, and not if one of its ligands is their like. Any other bond to one counts as another species, and so as another step. Whether such a layer would form, or last at a process's temperature, isn't tested here. Each reactant and product is at its lowest found, in a cell of its own with the whole layer.", "the_layer_alone_in_rev-vdW-DF2": {"copies_by_their_bonds": {"C to 1 Rh (×3); O to 1 Rh; O to 2 Rh": 3}}, "search": "The learned potential PET-MAD began 18 scans and 40 guesses with the bonds half made, tried tops in 64 further arrangements of the spectators, and refined the lowest. DFT tried 3 of its lowest paths, and a lower one may exist. Moves between sites, of the spectators too, are taken to be faster than the step.", "known_errors": ["Against 15 barriers of small molecules on Ru, Rh, Ir and NiAl, derived from measurements (three are those of functionals that match molecular beams, one of them RPBE), the mean absolute error was 0.41 eV (46% of the mean size) in rev-vdW-DF2, 0.50 (55%) in r²SCAN+rVV10, 0.35 (39%) in optB88-vdW and 0.16 (18%) in RPBE. On average rev-vdW-DF2 put the 7 from the gas 0.56 eV (77%) too low, the 5 splittings on the surface 0.29 eV (31%) too low and the 3 recombinations 0.28 eV (22%) too high. In rev-vdW-DF2, 29 differences between them of over 0.2 eV (0.87 on average) were 58% off, and 86% had the right sign. So rev-vdW-DF2 missed our pass mark (0.2 eV and 25%, with differences under 50% off and 85% right in sign). RPBE met it. Trends between faces are barely tested. No measured case had a halogen, a precursor or a large ligand, or was on Mo or a silicide.", "That check is of clean faces. Among spectators only two values were checked, water's binding among O on Ru and CO's barrier to burning among O on Rh (with 0.44 of a layer, against the measured 0.5), and the mean absolute error was 0.18 eV (20% of the mean size) in rev-vdW-DF2, 0.33 (37%) in r²SCAN+rVV10, 0.18 (21%) in optB88-vdW and 0.27 (30%) in RPBE. These are too few for a pass.", "A lower arrangement may exist. A fragment that is no step's reactant has seldom had such a start.", "Of 161 random states and tops on covered faces, a search twice as long from another seed found one lower by over 0.1 eV for 29 (18%), by 1.12 eV at most, and only a higher one for 25. It found one for 1 of the 2 that had none.", "In 14 random cases with no spin in the narrower cells, VASP's r²SCAN+rVV10 gave the saddles' heights over their two ends within 0.008 eV of this program's on average (1.0% of their mean size), and 0.04 eV at worst."], "outcome": "The top is a saddle that was converged on DFT's forces, with a negative curvature along its mode. DFT relaxations from its two sides gave the structures before and after it. Those could stop at 0.05 eV/Å, so either may be a shelf and no true minimum.", "top_above_the_reactants_eV": {"covered": {"rev-vdW-DF2": 0.81, "r²SCAN+rVV10": 0.78, "optB88-vdW": 0.9, "RPBE": 0.97, "range": "0.19 eV, 22% of their mean size (0.12 eV without RPBE)"}, "clean": {"rev-vdW-DF2": 0.68, "r²SCAN+rVV10": 0.63, "optB88-vdW": 0.78, "RPBE": 0.92}}, "top_above_the_free_molecule_eV": {"covered": {"rev-vdW-DF2": -0.29, "r²SCAN+rVV10": -0.55, "optB88-vdW": -0.32, "RPBE": 1.25, "range": "1.80 eV, 299% of their mean size (0.26 eV without RPBE)", "signs": "differ, but only by RPBE's"}, "clean": {"rev-vdW-DF2": -0.15, "r²SCAN+rVV10": -0.4, "optB88-vdW": -0.11, "RPBE": 0.98}}, "rise_of_the_top_from_the_clean_face_eV": {"rev-vdW-DF2": -0.14, "r²SCAN+rVV10": -0.14, "optB88-vdW": -0.21, "RPBE": 0.27, "range": "0.48 eV, 253% of their mean size (0.07 eV without RPBE)", "signs": "differ, but only by RPBE's"}, "rates": {"about": "By transition-state theory, at kT/h over the highest in free energy of the top and the two sides, with no tunnelling, diffusion or count of equivalent paths. Where two fragments meet, a constant is per site, and is to be multiplied by both coverages. The adsorbate's atoms vibrate harmonically on a rigid slab, with imaginary modes and those under 50 cm⁻¹ raised to that, which understates the entropy of what is loosely bound. They leave out the layer's own vibrations and the entropy of its arrangements. The products apart have no energy here, so no rise to them is counted.", "°C": [200, 300, 400], "forward": {"rev-vdW-DF2_zero_point_change_to_the_top_eV": -0.16, "rev-vdW-DF2_prefactor_over_the_top_at_300_°C_per_s": "3.2e+12", "log10_rate_constant_per_s": {"rev-vdW-DF2": [5.5, 6.8, 7.7], "r²SCAN+rVV10": [5.9, 7.1, 7.9], "optB88-vdW": [4.6, 6.0, 7.0], "RPBE": [3.9, 5.4, 6.5], "range": [2.0, 1.7, 1.4], "range_without_RPBE": [1.3, 1.1, 0.9]}}, "from_the_gas": {"about": "Of an ideal gas that is trapped at every collision, and then either leaves or takes this step, on 15 sites a nm². It assumes a free way to where the path begins, which may be a ready hole in the layer, so the real chance may be orders of magnitude lower.", "collisions_per_site_and_s_at_10_Pa": [10000.0, 9500.0, 8700.0], "log10_chance_per_collision_if_the_way_in_is_free": {"rev-vdW-DF2": [-0.8, -1.4, -1.8], "r²SCAN+rVV10": [0.0, 0.0, -0.2], "optB88-vdW": [-0.5, -1.1, -1.6], "RPBE": [-17.1, -14.9, -13.3], "range": [17.1, 14.9, 13.1], "range_without_RPBE": [0.8, 1.4, 1.6]}}}, "in_rev-vdW-DF2": {"apart": {"CH3CH(CH3)OH*": "O to 1 Rh", "H*": "H to 3 Rh"}, "along_the_path": {"before": {"eV_against_the_top_on_the_structures_mesh": -0.83, "parting_C1–H4_Å": 1.11, "bonded": "O to 1 Rh"}, "top": {"eV_against_the_top_on_the_structures_mesh": 0.0, "parting_C1–H4_Å": 1.52, "bonded": "C to 1 Rh; H to 1 Rh; O to 1 Rh"}, "after": {"eV_against_the_top_on_the_structures_mesh": -0.54, "parting_C1–H4_Å": 2.5, "bonded": "C to 1 Rh; H to 3 Rh; O to 1 Rh"}}, "at_the_top": {"bonds_to_the_slab_Å": {"C1–Rh(s)": [2.26], "H4–Rh(s)": [1.65], "O11–Rh(s)": [2.16]}, "own_bonds_Å": {"C1–C5": 1.52, "C5–C7": 1.52, "C5–O11": 1.45}, "bader_charge_e": 0.04, "bader_charges_e": {"C1": -0.13, "C5": 0.46, "C7": 0.02, "O11": -1.06}, "work_function_eV": {"the_layer_alone": 4.37, "with_it": 4.0}, "wavenumbers_cm-1": "944i 49 95 123 158 206 238 259 348 448 482 553 722 798 821 906 959 1030 1075 1114 1141 1212 1299 1324 1353 1380 1437 1438 1771 2835 2933 2937 2981 3005 3018 3187", "to_the_nearest_spectators_Å": ["H12–O(l) 1.84", "H3–H(l) 2.39", "H6–H(l) 2.49"], "structure_Å": "C1 0.00 0.00 2.22; H2 0.05 -0.89 2.87; H3 0.97 0.51 2.31; H4 -0.55 -0.98 1.21; C5 -1.13 0.91 2.67; H6 -2.11 0.49 2.37; C7 -1.12 1.16 4.18; H8 -1.29 0.22 4.72; H9 -0.15 1.59 4.49; H10 -1.92 1.86 4.46; O11 -0.95 2.18 1.99; H12 -1.59 2.90 2.26; Rh(s) 0.24 -0.22 -0.01; Rh(s) -1.10 2.09 -0.17; O(l) -2.28 4.58 1.96; H(l) 3.15 -0.45 2.52; H(l) -3.15 -1.69 2.96"}}, "notes": ["Some of the clean face's values are from a cell of another width.", "In RPBE the reactant lies above the free molecule at this structure, so barriers and rates from that state mean little there."], "doubts": ["The barrier to getting through the layer from the gas has no estimate here, and may be what limits this step."], "run_times": ["a search for a fragment's layers with the learned potential PET-MAD (226 atoms): 5,466 s on 16 vCPUs (AMD EPYC).", "anneals by molecular dynamics, and relaxations with a learned potential, and not DFT (142 atoms): 129 s on one shared H100.", "relaxations with a learned potential, and not DFT (142 atoms): 2 s on one shared H100.", "rev-vdW-DF2 relaxation of a slab in our DFT code, 4 runs (142 atoms): 173 to 250 s each on 16 vCPUs (AMD EPYC).", "a run of our DFT code that needed more memory (142 atoms): 953 s on 16 vCPUs (AMD EPYC).", "rev-vdW-DF2 single point on a slab in our DFT code, with a search for lower electronic states (142 atoms): 484 s on 32 vCPUs (AMD EPYC).", "a search for a fragment's poses with the learned potential PET-MAD (112 atoms): 1,099 s on 16 vCPUs (AMD EPYC).", "a search for a step's saddles with the learned potential PET-MAD, 2 runs (112 to 154 atoms): 1,062 to 1,790 s each on 16 vCPUs (Intel Xeon).", "a search for a fragment's poses among spectators with the learned potential PET-MAD (154 atoms): 692 s on 16 vCPUs (AMD EPYC).", "rev-vdW-DF2 search for a saddle and its ends in our DFT code, with the learned potential PET-MAD choosing the steps (154 atoms): 2,355 s on 16 vCPUs (Intel Xeon).", "rev-vdW-DF2 single point on a slab in our DFT code, with a search for lower electronic states, 3 runs (142 to 154 atoms): 87 to 1,431 s each on 16 vCPUs (AMD EPYC, Intel Xeon).", "r²SCAN+rVV10 single point on a slab in our DFT code, with a search for lower electronic states, 2 runs (142 to 154 atoms): 461 to 516 s each on 16 vCPUs (AMD EPYC).", "optB88-vdW single point on a slab in our DFT code, with a search for lower electronic states, 2 runs (142 to 154 atoms): 153 to 466 s each on 16 vCPUs (AMD EPYC, Intel Xeon).", "RPBE single point on a slab in our DFT code, with a search for lower electronic states, 2 runs (142 to 154 atoms): 114 to 143 s each on 16 vCPUs (AMD EPYC).", "rev-vdW-DF2 force constants of an adsorbate by finite differences in our DFT code, 2 runs (154 atoms): 1,775 to 2,225 s each on 16 vCPUs (Intel Xeon)."]}